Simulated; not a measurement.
{"formula": "C5H5O4Cl", "space_group": "P-1", "property": "band gap", "method": {"name": "HSE06, without phonons or spin–orbit coupling, but for the values that name the coupling", "program": "dft", "known_error": "In our tests on crystals of molecules or rare-gas atoms, HSE06's gap was 2 to 4.6 eV narrower than our G₀W₀'s and 3.8 narrower than one measured band gap, though 0.3 above one edge of absorption."}, "notes": ["HSE06's band edges were sought on its k-mesh, at points where the ground state's bands lie at or near their edges, and where its own levels pointed to a narrower gap. So a place that symmetry doesn't fix is usually taken from those bands, and is only rough.", "Coordinates of k are in the reciprocal axes of the conventional cell."], "values": {"band_gap_eV": 4.69, "gap_type": "indirect", "valence_top_at": "Γ", "conduction_bottom_at": "zone-boundary point k = (0.5, 0, 0)", "least_direct_gap_eV": 4.73, "least_direct_gap_at": "near k = (−0.03, 0.28, 0.17)", "band_gap_with_spin_orbit_eV": 4.69}, "structure": {"cell": {"a": 6.695, "b": 6.772, "c": 7.283, "alpha": 88.75, "beta": 75.66, "gamma": 81.61}, "sites": [["C", "2i", 0.0271, 0.2259, 0.1779], ["C", "2i", 0.0271, 0.7358, 0.986], ["C", "2i", 0.1063, 0.7223, 0.6271], ["C", "2i", 0.2324, 0.6332, 0.9929], ["C", "2i", 0.2851, 0.8422, 0.5759], ["H", "2i", 0.0157, 0.7553, 0.5212], ["H", "2i", 0.0809, 0.2165, 0.8805], ["H", "2i", 0.1702, 0.5642, 0.6148], ["H", "2i", 0.3977, 0.5304, 0.1612], ["H", "2i", 0.4445, 0.1508, 0.5818], ["O", "2i", 0.2517, 0.5987, 0.1669], ["O", "2i", 0.2702, 0.0116, 0.6413], ["O", "2i", 0.3736, 0.5837, 0.8501], ["O", "2i", 0.4477, 0.7552, 0.4524], ["Cl", "2i", 0.2738, 0.1013, 0.1671]], "relaxed_in": "r²SCAN+rVV10", "starting_structure": "a measured one from the Crystallography Open Database"}, "ground_state": {"method": "r²SCAN+rVV10", "program": "dft", "energy_above_hull_meV_per_atom": 188, "band_gap_eV": 3.77, "magnetic_order": "none"}, "notes_on_the_results": {"notes": ["Spin–orbit coupling doesn't change the gap in r²SCAN on this structure, and so is taken not to change HSE06's.", "The remaining notes are on the crystal's structure and ground state.", "Its volume ends 7% smaller than in the measured structure from which it began. The calculation leaves out thermal and zero-point expansion."]}, "run_times": {"this_property": ["HSE06 single point with band energies (30 atoms, 18 k-points, bands at 8 k-points): 15 s on 16 vCPUs (AMD EPYC).", "r²SCAN single point, 2 runs (30 atoms): 4 s (36 k-points) and 12 s (144 k-points) on 16 vCPUs (AMD EPYC).", "r²SCAN single point with band energies, 2 runs (30 atoms, 36 k-points): 7 s (bands at 53 k-points) and 15 s (bands at 139 k-points) on 16 vCPUs (AMD EPYC).", "r²SCAN+SOC single point with band energies (30 atoms, 36 k-points, with a search for the band edges over many further k-points): 18 s on 16 vCPUs (AMD EPYC).", "Together these used 19 vCPU-minutes.", "Of these, the runs added for a study of the band edges with spin–orbit coupling (methods run: r²SCAN, r²SCAN+SOC) used 15 vCPU-minutes.", "A calculation may also rest on runs that weren't added for it."]}}